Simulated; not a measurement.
{"formula": "HfZrTiPd4As4", "space_group": "Pm", "property": "relaxed structure and formation energy", "method": {"name": "r²SCAN", "program": "dft", "known_error": "On compounds other than oxides and halides in our tests, it missed measured formation enthalpies by 0.06 eV per atom and volumes by 1.6% on average. Its competing phases and elements may have used any of our builds. Put on one zero, their energies agreed within 0.13 meV per atom in nine of ten, but about one magnetic run in fifty ended in another state."}, "notes": ["A learned potential took the relaxation's first steps, and DFT finished it. No distortion of lower symmetry was looked for, except any that an order of spins or orbitals brings, so the crystal may be unstable against one.", "The values with spin–orbit coupling rest on a further run, with no atom moved. All the others leave it out.", "The hull is built from a list of measured and predicted phases of these elements, in the same method. Most of those were relaxed by a learned potential and then loosely by DFT, which in a few left the potential's cell as it was.", "In our tests the cohesive energies of 22 transition metals missed by 0.4 eV per atom on average, and a compound carries its elements' errors in proportion.", "The states at the Fermi level are averaged over about 0.1 eV.", "A label such as Pd1 counts that element's sites, in the structure's order.", "Our list of phases has no other structure of this formula, so none was compared."], "structure": {"cell": {"a": 6.504, "b": 3.872, "c": 7.668, "beta": 90.74}, "sites": [["Hf", "1a", 0, 0, 0], ["Zr", "1b", 0.0848, 0.5, 0.3807], ["Ti", "1b", 0.5811, 0.5, 0.5091], ["Pd", "1a", 0.3968, 0, 0.253], ["Pd", "1a", 0.9048, 0, 0.6326], ["Pd", "1b", 0.1773, 0.5, 0.7536], ["Pd", "1b", 0.6891, 0.5, 0.1215], ["As", "1a", 0.3235, 0, 0.5755], ["As", "1a", 0.7895, 0, 0.3206], ["As", "1b", 0.2882, 0.5, 0.0647], ["As", "1b", 0.7578, 0.5, 0.8056]], "relaxed_in": "r²SCAN", "before_relaxation": {"source": "a calculated one from the Open Quantum Materials Database", "space_group": "Pm", "cell": {"a": 6.506, "b": 3.9, "c": 7.709, "beta": 90.56}, "sites": [["Hf", "1a", 0, 0, 0], ["Zr", "1b", 0.0831, 0.5, 0.3784], ["Ti", "1b", 0.5789, 0.5, 0.5065], ["Pd", "1a", 0.3951, 0, 0.2497], ["Pd", "1a", 0.9004, 0, 0.6339], ["Pd", "1b", 0.1775, 0.5, 0.7521], ["Pd", "1b", 0.6906, 0.5, 0.1212], ["As", "1a", 0.321, 0, 0.5734], ["As", "1a", 0.7871, 0, 0.3212], ["As", "1b", 0.2898, 0.5, 0.0618], ["As", "1b", 0.7527, 0.5, 0.8043]]}}, "values": {"formation_energy_eV_per_atom": -0.847, "energy_above_hull_meV_per_atom": 6, "cohesive_energy_eV_per_atom": 4.9, "band_gap_eV": 0.0, "states_at_fermi_level_per_eV_per_atom": 0.1, "unenhanced_sommerfeld_coefficient_mJ_per_K2_per_mol_of_atoms": 0.25, "density_g_per_cm3": 8.97, "volume_Å3_per_atom": 17.55, "magnetic_order": "none", "formation_energy_with_spin_orbit_eV_per_atom": -0.845, "band_gap_with_spin_orbit_eV": 0.0, "states_at_fermi_level_with_spin_orbit_per_eV_per_atom": 0.1, "dimensions_of_bonding": 3, "is_polar": true, "nearest_neighbours_Å": {"Pd–As": 2.47, "Ti–As": 2.53, "Hf–As": 2.74, "Zr–As": 2.76}, "neighbours": {"Hf": "5 As (2 at 2.74, 1 at 2.83 and 2 at 2.90 Å), 6 Pd at 2.88 to 3.21 Å and 2 Zr at 3.54 Å", "Zr": "5 As (2 at 2.76, 1 at 2.78 and 2 at 2.89 Å), 6 Pd (1 at 2.91, 4 at 2.98 and 1 at 3.23 Å), 2 Ti at 3.36 and 3.43 Å and 2 Hf at 3.54 Å", "Ti": "5 As (1 at 2.53, 2 at 2.61 and 2 at 2.78 Å), 6 Pd (4 at 3.00, 1 at 3.06 and 1 at 3.25 Å) and 2 Zr at 3.36 and 3.43 Å", "Pd1": "4 As (2 at 2.51, 1 at 2.52 and 1 at 2.60 Å), 2 Pd at 2.90 Å, 2 Zr at 2.98 Å, 2 Ti at 3.00 Å and 1 Hf at 3.21 Å", "Pd2": "4 As (1 at 2.50, 2 at 2.54 and 1 at 2.76 Å), 2 Pd at 2.78 Å, 1 Hf at 2.88 Å, 2 Zr at 2.98 Å and 2 Ti at 3.00 Å [PdAs₄ tetrahedron, uneven bonds, angles 98 to 117°]", "Pd3": "4 As (1 at 2.48, 2 at 2.56 and 1 at 2.76 Å), 2 Pd at 2.78 Å, 1 Zr at 2.91 Å, 2 Hf at 2.95 Å and 1 Ti at 3.25 Å [PdAs₄ tetrahedron, uneven bonds, angles 98 to 117°]", "Pd4": "4 As (1 at 2.47, 2 at 2.55 and 1 at 2.64 Å), 2 Pd at 2.90 Å, 2 Hf at 2.96 Å, 1 Ti at 3.06 Å and 1 Zr at 3.23 Å", "As1": "4 Pd (1 at 2.52, 2 at 2.56 and 1 at 2.76 Å), 2 Ti at 2.61 Å and 2 Zr at 2.89 Å", "As2": "4 Pd (1 at 2.50, 2 at 2.55 and 1 at 2.60 Å), 2 Zr at 2.76 Å, 2 Ti at 2.78 Å and 1 Hf at 2.83 Å", "As3": "4 Pd (1 at 2.48, 2 at 2.51 and 1 at 2.64 Å), 2 Hf at 2.74 Å and 1 Zr at 2.78 Å", "As4": "4 Pd (1 at 2.47, 2 at 2.54 and 1 at 2.76 Å), 1 Ti at 2.53 Å and 2 Hf at 2.90 Å"}, "shortest_distances_of_other_pairs_Å": {"Hf–Hf": 3.87, "Zr–Zr": 3.87, "Ti–Ti": 3.87}, "lowest_mixture_of_other_formulas": [{"formula": "Zr3Pd4As4", "space_group": "Pm", "share_of_atoms": 0.333, "formation_energy_eV_per_atom": -0.934, "structure_is_from": "OQMD"}, {"formula": "Hf3Pd4As4", "space_group": "Pm", "share_of_atoms": 0.232, "formation_energy_eV_per_atom": -0.847, "structure_is_from": "OQMD"}, {"formula": "HfPd5As", "space_group": "P4/mmm", "share_of_atoms": 0.194, "formation_energy_eV_per_atom": -0.684, "structure_is_from": "Alexandria"}, {"formula": "TiAs", "space_group": "P6_3/mmc", "share_of_atoms": 0.182, "formation_energy_eV_per_atom": -1.06, "structure_is_from": "the Materials Project"}, {"formula": "PdAs2", "space_group": "Pa-3", "share_of_atoms": 0.059, "formation_energy_eV_per_atom": -0.345, "structure_is_from": "the Materials Project"}], "energy_above_that_mixture_meV_per_atom": 6}, "notes_on_the_results": {"notes": ["Through its 5 As, Hf shares edges with 2 Hf, 2 Zr and 6 Pd, and corners with 4 Ti and 8 Pd. Through its 5 As, Zr shares edges with 2 Hf, 2 Zr, 2 Ti and 6 Pd, and corners with 4 Ti and 8 Pd. Through its 5 As, Ti shares edges with 2 Zr, 2 Ti and 6 Pd, and corners with 4 Hf, 4 Zr and 8 Pd. Through its 4 As, each Pd shares edges with 1 to 2 Hf, 1 to 2 Zr, 1 to 2 Ti and 2 Pd, and corners with 0 to 3 Hf, 0 to 3 Zr, 0 to 3 Ti and 8 Pd (Pd–As–Pd 98 to 130°).", "The formation energy is relative to hcp Hf, ω-Zr (lower in r²SCAN than its usual form), ω-Ti (lower in r²SCAN than its usual form), fcc Pd (ferromagnetic in r²SCAN, unlike the real metal; the moments lower that metal by about 10 meV per Pd atom) and black As (not its usual form).", "No lower state came from starting with parallel or opposed spins.", "It has no gap, as the valence and conduction bands overlap, by at least 0.21 eV.", "With spin–orbit coupling it has no gap, as the valence and conduction bands overlap by at least 0.19 eV. Without it there is none, as they overlap by at least 0.21 eV. The two overlaps come from different k-points, so a change in them needn't all be the coupling's."]}, "run_times": {"relaxation_and_ground_state": ["The learned potential PET-MAD, first guess at the structure, which DFT may not use (11 atoms): 16 s on 4 vCPUs (Intel Xeon).", "r²SCAN single point, 5 runs (11 atoms): from 25 s (168 k-points, light settings) to 35 s (54 k-points, spin-polarised) on 4 vCPUs (AMD EPYC), summing to 2.6 min.", "r²SCAN single point, 8 runs: from 15 s (11 atoms, 168 k-points, spin-polarised, light settings) to 49 s (22 atoms, 90 k-points, spin-polarised, light settings) on 16 vCPUs (AMD EPYC), summing to 4.2 min.", "r²SCAN relaxation (11 atoms, 200 k-points, 6 steps): 32 s on 16 vCPUs (AMD EPYC).", "r²SCAN single point with band energies, 4 runs (11 atoms, 240 k-points): from 16 s (bands at 40 k-points) to 89 s (bands at 1,081 k-points) on 16 vCPUs (AMD EPYC), summing to 2.7 min.", "r²SCAN single point with density of states (11 atoms, 96 k-points, 768-point k-mesh for the density of states): 23 s on 16 vCPUs (AMD EPYC).", "r²SCAN+SOC single point with density of states (11 atoms, 96 k-points, 768-point k-mesh for the density of states): 1.7 min on 16 vCPUs (AMD EPYC).", "r²SCAN+SOC single point with band energies (11 atoms, 96 k-points, bands at 15 k-points): 33 s on 16 vCPUs (AMD EPYC).", "Together these used 2.9 vCPU-hours."]}}